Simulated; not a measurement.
{"pair": "F–F", "atomic_numbers": [9, 9], "series": ["Short-range repulsion between F and another atom", "Short-range repulsion between two atoms of one element"], "about": "The energy of two neutral atoms as they're pushed together, over that of the separate atoms in the same method. It sets how an ion scatters and slows in plasma etching, sputtering and implantation. Each value is that of the lowest electronic state found with the nuclei at rest. A real collision can be too fast to stay in that state, and can eject electrons, and in a solid the neighbours change the last few eV.", "method": "All-electron calculations in PySCF, spin-unrestricted, with scalar relativity (spin-free X2C), Gaussian nuclei, density fitting and no spin–orbit coupling. The basis is Dyall's uncontracted all-electron triple-zeta one, to which we added even-tempered diffuse functions, and d and f functions in its gaps. It has no counterpoise correction. Of the functionals, r²SCAN is the main one, and only ωB97M-V has a term for dispersion.", "search": "At each distance r²SCAN searched the spins and the numbers of filled σ, π, δ and φ orbitals, in the like double-zeta basis, with real orbitals and the symmetry C2v. It moved one electron at a time, tried the neighbouring distances' configurations and orbitals, and tried opposite spins on the two atoms. The other methods ranked up to twelve of its configurations within 2 eV of its lowest, in that basis. Its own lowest few and each of theirs were then run in the triple-zeta basis, where each method gives its lowest. They all start from r²SCAN's orbitals, so they can miss a state that it puts higher or lacks, as where Hartree–Fock would part the two spins further, or slide into another of the same symmetry. No solution's stability was tested, so one may be a saddle point, and too high. For each free atom, up to eight within 2 eV were run in every method. A d-block atom was also run from every high-spin filling of its s and d orbitals, and of their hybrids. Under about 100 eV, Hartree–Fock then made a like search of its own for the pair, and gives the lower of its two results. MP2 and CCSD(T) weren't run on that search's states.", "correlated_methods": "CCSD(T) is unrestricted MP2 in the triple-zeta basis, plus the difference between CCSD(T) and MP2 in the double-zeta one, without its highest empty orbitals. For the pair it's the lowest over the configurations that are lowest in r²SCAN, ωB97M-V or MP2. A run with an amplitude over 0.6 has broken down, and isn't counted, for the pair or for an atom. CCSD(T) also needs the same Hartree–Fock determinant in both bases. So under 100 eV it isn't given where a jump in the difference between their MP2 correlation energies suggests otherwise, as at about 0.2% of points. MP2 and CCSD(T) correlate all 18 electrons.", "formulas": "ZBL, Kr–C and Molière aren't calculations of this pair. They're the general screened Coulomb formulas that simulators of sputtering and implantation use, with the last two on Firsov's screening length, as in SDTrimSP's manual (Mutzke et al., report IPP 2019-02).", "numerical_checks": "A sample of 89 pairs was searched again, about twice as widely. Atoms with open d shells are the hardest to search, and there is one such atom in 39 of those pairs, and two in 14. Of the sample's 1845 distances, the second search was over 0.05 eV lower at 5 (at worst by 0.08 eV, for Mg–La at 2.2 Å, or 4% of its energy of 2.11 eV), and the first at 4 (at worst by 0.12 eV, for Br–Zr at 2 Å, or 7.1% of its energy of -1.67 eV). At 24 test geometries of 12 pairs, a much finer grid, exact integrals on the same density, and dropping fewer nearly dependent functions each moved r²SCAN's repulsion by at most 0.004 eV, and at most 0.7%.", "lab_check": "This sort of pair hasn't been checked against measurements, which we have only for pairs of noble gases. Pairs of noble gases missed our check against 26 curves of 14 pairs, which were fitted to the scattering of fast beams between 1954 and 1974, and mostly come from one review (Leonas, Sov. Phys. Usp. 15, 266 (1973)). At the middles of those curves, from 0.4 to 78 eV, r²SCAN's closest approach is off by a mean 5.4% (the mark was 5%, the signed mean is +3.7% and the worst 13%), CCSD(T)'s by 5.4% and the ZBL formula's by 9.7%. In its changes between pairs, of a mean 0.61 Å, r²SCAN is off by 21% (the mark was a third), with the right sign in 219 of the 222 over 0.1 Å.", "doubts": ["Some of these results are doubtful; see the notes after them."], "free_atoms_in_r²SCAN": {"F": {"spin": 1, "highest_filled_level_eV": -10.77}}, "energies_eV": [{"distance_Å": 0.07, "r²SCAN": 10524.9, "LDA": 10520.5, "PBE0": 10526.0, "ωB97M-V": 10527.9, "Hartree–Fock": 10530.1, "MP2": 10527.0, "CCSD(T)": 10527.2, "ZBL": 10196.9, "Kr–C": 10708.6, "Molière": 10185.7}, {"distance_Å": 0.1, "r²SCAN": 6251.4, "LDA": 6245.5, "PBE0": 6251.6, "ωB97M-V": 6253.5, "Hartree–Fock": 6255.3, "MP2": 6252.4, "CCSD(T)": 6252.6, "ZBL": 6015.7, "Kr–C": 6370.7, "Molière": 6074.9}, {"distance_Å": 0.125, "r²SCAN": 4378.4, "LDA": 4372.3, "PBE0": 4378.1, "ωB97M-V": 4379.7, "Hartree–Fock": 4380.9, "MP2": 4378.2, "CCSD(T)": 4378.4, "ZBL": 4218.2, "Kr–C": 4494.9, "Molière": 4295.1}, {"distance_Å": 0.15, "r²SCAN": 3216.5, "LDA": 3210.3, "PBE0": 3215.8, "ωB97M-V": 3217.3, "Hartree–Fock": 3218.0, "MP2": 3215.6, "CCSD(T)": 3215.7, "ZBL": 3103.2, "Kr–C": 3329.1, "Molière": 3185.9}, {"distance_Å": 0.2, "r²SCAN": 1933.5, "LDA": 1927.3, "PBE0": 1932.6, "ωB97M-V": 1934.1, "Hartree–Fock": 1934.7, "MP2": 1933.2, "CCSD(T)": 1933.1, "ZBL": 1842.6, "Kr–C": 2009.7, "Molière": 1928.4}, {"distance_Å": 0.25, "r²SCAN": 1266.8, "LDA": 1260.8, "PBE0": 1265.9, "ωB97M-V": 1267.1, "Hartree–Fock": 1268.4, "MP2": 1267.0, "CCSD(T)": 1267.0, "ZBL": 1185.1, "Kr–C": 1319.0, "Molière": 1272.3}, {"distance_Å": 0.3, "r²SCAN": 862.0, "LDA": 857.1, "PBE0": 861.3, "ωB97M-V": 862.4, "Hartree–Fock": 863.0, "MP2": 862.3, "CCSD(T)": 862.2, "ZBL": 803.6, "Kr–C": 914.3, "Molière": 890.7}, {"distance_Å": 0.35, "r²SCAN": 596.4, "LDA": 592.6, "PBE0": 596.1, "ωB97M-V": 597.3, "Hartree–Fock": 597.1, "MP2": 597.2, "CCSD(T)": 597.4, "ZBL": 566.2, "Kr–C": 658.6, "Molière": 651.4}, {"distance_Å": 0.4, "r²SCAN": 417.5, "LDA": 413.9, "PBE0": 417.2, "ωB97M-V": 418.3, "Hartree–Fock": 418.8, "MP2": 418.5, "CCSD(T)": 418.8, "ZBL": 411.0, "Kr–C": 488.2, "Molière": 492.5}, {"distance_Å": 0.45, "r²SCAN": 295.1, "LDA": 292.0, "PBE0": 294.8, "ωB97M-V": 295.9, "Hartree–Fock": 295.9, "MP2": 295.8, "CCSD(T)": 295.9, "ZBL": 305.6, "Kr–C": 369.9, "Molière": 382.0}, {"distance_Å": 0.5, "r²SCAN": 210.9, "LDA": 207.5, "PBE0": 210.5, "ωB97M-V": 211.3, "Hartree–Fock": 212.0, "MP2": 211.5, "CCSD(T)": 211.8, "ZBL": 231.8, "Kr–C": 285.3, "Molière": 302.4}, {"distance_Å": 0.6, "r²SCAN": 109.3, "LDA": 106.0, "PBE0": 108.9, "ωB97M-V": 109.4, "Hartree–Fock": 111.0, "MP2": 109.3, "CCSD(T)": 109.9, "ZBL": 139.9, "Kr–C": 177.1, "Molière": 198.0}, {"distance_Å": 0.7, "r²SCAN": 56.52, "LDA": 53.62, "PBE0": 56.05, "ωB97M-V": 56.51, "Hartree–Fock": 58.63, "MP2": 56.3, "CCSD(T)": 56.76, "ZBL": 88.74, "Kr–C": 114.9, "Molière": 135.2}, {"distance_Å": 0.8, "r²SCAN": 28.64, "LDA": 26.07, "PBE0": 28.21, "ωB97M-V": 28.57, "Hartree–Fock": 30.5, "MP2": 28.32, "CCSD(T)": 28.73, "ZBL": 58.46, "Kr–C": 77.14, "Molière": 94.94}, {"distance_Å": 0.9, "r²SCAN": 13.72, "LDA": 11.42, "PBE0": 13.37, "ωB97M-V": 13.62, "Hartree–Fock": 15.58, "MP2": 13.41, "CCSD(T)": 13.77, "ZBL": 39.66, "Kr–C": 53.25, "Molière": 68.0}, {"distance_Å": 1.0, "r²SCAN": 5.74, "LDA": 3.642, "PBE0": 5.487, "ωB97M-V": 5.63, "Hartree–Fock": 7.755, "MP2": 5.462, "CCSD(T)": 5.797, "ZBL": 27.53, "Kr–C": 37.61, "Molière": 49.41}, {"distance_Å": 1.1, "r²SCAN": 1.536, "LDA": -0.41, "PBE0": 1.397, "ωB97M-V": 1.441, "Hartree–Fock": 3.817, "MP2": 1.317, "CCSD(T)": 1.633, "ZBL": 19.48, "Kr–C": 27.07, "Molière": 36.31}, {"distance_Å": 1.2, "r²SCAN": -0.565, "LDA": -2.399, "PBE0": -0.589, "ωB97M-V": -0.62, "Hartree–Fock": 2.038, "MP2": -0.727, "CCSD(T)": -0.429, "ZBL": 14.01, "Kr–C": 19.79, "Molière": 26.93}, {"distance_Å": 1.3, "r²SCAN": -1.47, "LDA": -3.224, "PBE0": -1.387, "ωB97M-V": -1.469, "Hartree–Fock": 1.471, "MP2": -1.593, "CCSD(T)": -1.323, "ZBL": 10.21, "Kr–C": 14.66, "Molière": 20.11}], "closest_approach": {"about": "The turning point of a head-on collision with that energy in the centre-of-mass frame, by interpolating each method's energies.", "values": [{"energy_eV": 1, "distance_Å": {"r²SCAN": 1.119, "LDA": 1.057, "PBE0": 1.115, "ωB97M-V": 1.116, "MP2": 1.112, "CCSD(T)": 1.124, "ZBL": 2.168, "Kr–C": 2.331, "Molière": 2.424}, "formulas'_errors_in_%_of_r²SCAN's_distance": {"ZBL": 93.7, "Kr–C": 108.2, "Molière": 116.6}, "of_the_methods_but_Hartree–Fock": {"spread_in_%_of_r²SCAN's_distance": 6.0, "against_ZBL": "all stop the atoms closer together"}}, {"energy_eV": 3, "distance_Å": {"r²SCAN": 1.057, "LDA": 1.012, "PBE0": 1.052, "ωB97M-V": 1.054, "Hartree–Fock": 1.135, "MP2": 1.051, "CCSD(T)": 1.059, "ZBL": 1.727, "Kr–C": 1.885, "Molière": 1.997}, "formulas'_errors_in_%_of_r²SCAN's_distance": {"ZBL": 63.4, "Kr–C": 78.4, "Molière": 88.9}, "of_the_methods_but_Hartree–Fock": {"spread_in_%_of_r²SCAN's_distance": 4.4, "against_ZBL": "all stop the atoms closer together"}}, {"energy_eV": 10, "distance_Å": {"r²SCAN": 0.939, "LDA": 0.914, "PBE0": 0.935, "ωB97M-V": 0.938, "Hartree–Fock": 0.964, "MP2": 0.935, "CCSD(T)": 0.94, "ZBL": 1.307, "Kr–C": 1.433, "Molière": 1.548}, "formulas'_errors_in_%_of_r²SCAN's_distance": {"ZBL": 39.2, "Kr–C": 52.6, "Molière": 64.8}, "of_the_methods_but_Hartree–Fock": {"spread_in_%_of_r²SCAN's_distance": 2.7, "against_ZBL": "all stop the atoms closer together"}}, {"energy_eV": 30, "distance_Å": {"r²SCAN": 0.793, "LDA": 0.781, "PBE0": 0.791, "ωB97M-V": 0.793, "Hartree–Fock": 0.802, "MP2": 0.792, "CCSD(T)": 0.794, "ZBL": 0.976, "Kr–C": 1.068, "Molière": 1.164}, "formulas'_errors_in_%_of_r²SCAN's_distance": {"ZBL": 23.0, "Kr–C": 34.6, "Molière": 46.7}, "of_the_methods_but_Hartree–Fock": {"spread_in_%_of_r²SCAN's_distance": 1.6, "against_ZBL": "all stop the atoms closer together"}}, {"energy_eV": 100, "distance_Å": {"r²SCAN": 0.614, "LDA": 0.609, "PBE0": 0.613, "ωB97M-V": 0.614, "Hartree–Fock": 0.616, "MP2": 0.614, "CCSD(T)": 0.614, "ZBL": 0.673, "Kr–C": 0.734, "Molière": 0.785}, "formulas'_errors_in_%_of_r²SCAN's_distance": {"ZBL": 9.7, "Kr–C": 19.6, "Molière": 27.9}, "of_the_methods_but_Hartree–Fock": {"spread_in_%_of_r²SCAN's_distance": 0.9, "against_ZBL": "all stop the atoms closer together"}}, {"energy_eV": 300, "distance_Å": {"r²SCAN": 0.4476, "LDA": 0.4461, "PBE0": 0.4474, "ωB97M-V": 0.448, "Hartree–Fock": 0.448, "MP2": 0.4479, "CCSD(T)": 0.448, "ZBL": 0.4532, "Kr–C": 0.4901, "Molière": 0.502}, "formulas'_errors_in_%_of_r²SCAN's_distance": {"ZBL": 1.3, "Kr–C": 9.5, "Molière": 12.1}, "of_the_methods_but_Hartree–Fock": {"spread_in_%_of_r²SCAN's_distance": 0.4, "against_ZBL": "all stop the atoms closer together"}}, {"energy_eV": 1000, "distance_Å": {"r²SCAN": 0.2803, "LDA": 0.2796, "PBE0": 0.2802, "ωB97M-V": 0.2804, "Hartree–Fock": 0.2805, "MP2": 0.2804, "CCSD(T)": 0.2803, "ZBL": 0.2712, "Kr–C": 0.2872, "Molière": 0.283}, "formulas'_errors_in_%_of_r²SCAN's_distance": {"ZBL": -3.3, "Kr–C": 2.5, "Molière": 0.9}, "of_the_methods_but_Hartree–Fock": {"spread_in_%_of_r²SCAN's_distance": 0.3, "against_ZBL": "all stop the atoms farther apart"}}, {"energy_eV": 3000, "distance_Å": {"r²SCAN": 0.1562, "LDA": 0.156, "PBE0": 0.1561, "ωB97M-V": 0.1562, "Hartree–Fock": 0.1562, "MP2": 0.1561, "CCSD(T)": 0.1561, "ZBL": 0.153, "Kr–C": 0.1595, "Molière": 0.1554}, "formulas'_errors_in_%_of_r²SCAN's_distance": {"ZBL": -2.1, "Kr–C": 2.1, "Molière": -0.5}, "of_the_methods_but_Hartree–Fock": {"spread_in_%_of_r²SCAN's_distance": 0.1, "against_ZBL": "all stop the atoms farther apart"}}]}, "momentum_transfer_cross_section": {"about": "The classical scattering integral of 1 − cos θ over the impact area, at that energy in the centre-of-mass frame, by our own quadrature. A calculated curve counts only where it's positive, so the pair's attraction is left out. The nuclear stopping is the energy that the moving atom loses to one at rest, integrated over the impact area, and so is that area times half its loss in a head-on collision. It's for the elements' mean masses, and leaves out electronic stopping.", "values": [{"energy_eV": 100, "area_Å²": {"r²SCAN": 1.42, "LDA": 1.39, "PBE0": 1.41, "ωB97M-V": 1.42, "MP2": 1.41, "CCSD(T)": 1.42, "ZBL": 1.83, "Kr–C": 2.18, "Molière": 2.56}, "formulas'_errors_in_%_of_r²SCAN's_area": {"ZBL": 29.0, "Kr–C": 54.1, "Molière": 80.6}, "nuclear_stopping": {"F on F": {"energy_in_the_laboratory_eV": 200, "eV_Å²": {"r²SCAN": 142.0, "ZBL": 183.0}}}}, {"energy_eV": 300, "area_Å²": {"r²SCAN": 0.803, "LDA": 0.796, "PBE0": 0.802, "ωB97M-V": 0.804, "MP2": 0.804, "CCSD(T)": 0.805, "ZBL": 0.872, "Kr–C": 1.03, "Molière": 1.13}, "formulas'_errors_in_%_of_r²SCAN's_area": {"ZBL": 8.6, "Kr–C": 28.3, "Molière": 41.0}, "nuclear_stopping": {"F on F": {"energy_in_the_laboratory_eV": 600, "eV_Å²": {"r²SCAN": 241.0, "ZBL": 262.0}}}}, {"energy_eV": 1000, "area_Å²": {"r²SCAN": 0.354, "LDA": 0.352, "PBE0": 0.353, "ωB97M-V": 0.354, "MP2": 0.354, "CCSD(T)": 0.354, "ZBL": 0.339, "Kr–C": 0.388, "Molière": 0.391}, "formulas'_errors_in_%_of_r²SCAN's_area": {"ZBL": -4.2, "Kr–C": 9.8, "Molière": 10.5}, "nuclear_stopping": {"F on F": {"energy_in_the_laboratory_eV": 2000, "eV_Å²": {"r²SCAN": 354.0, "ZBL": 339.0}}}}, {"energy_eV": 3000, "area_Å²": {"r²SCAN": 0.128, "LDA": 0.128, "PBE0": 0.128, "ωB97M-V": 0.128, "MP2": 0.128, "CCSD(T)": 0.128, "ZBL": 0.121, "Kr–C": 0.134, "Molière": 0.129}, "formulas'_errors_in_%_of_r²SCAN's_area": {"ZBL": -5.7, "Kr–C": 4.3, "Molière": 0.6}, "nuclear_stopping": {"F on F": {"energy_in_the_laboratory_eV": 6000, "eV_Å²": {"r²SCAN": 385.0, "ZBL": 362.0}}}}]}, "electronic_states": {"about": "In r²SCAN. The screening is the energy as a share of the bare nuclei's repulsion. The spin is the excess of electrons with one spin over those with the other, or 2S. Where S² is well over S(S + 1), the determinant mixes several spin states, and its spin needn't be the true ground state's. Other methods' spins are given where their lowest configuration's differs. A dipole is positive if the second atom's end is. The next configuration's energy is over the lowest's, and is given only where one that was run lies within 1 eV. It has to differ in its numbers of σ, π, δ or φ electrons, or of doubly filled orbitals.", "values": [{"distance_Å": 0.07, "screening": 0.632, "electrons": "10 σ, 8 π", "spin": 0, "S²": 0.0, "highest_filled_level_eV": -9.78, "starts_tried": 4}, {"distance_Å": 0.1, "screening": 0.536, "electrons": "10 σ, 8 π", "spin": 0, "S²": 0.0, "highest_filled_level_eV": -9.44, "starts_tried": 5}, {"distance_Å": 0.125, "screening": 0.469, "electrons": "10 σ, 8 π", "spin": 0, "S²": 0.0, "highest_filled_level_eV": -9.33, "starts_tried": 5}, {"distance_Å": 0.15, "screening": 0.414, "electrons": "10 σ, 8 π", "spin": 0, "S²": 0.0, "highest_filled_level_eV": -9.26, "starts_tried": 6}, {"distance_Å": 0.2, "screening": 0.332, "electrons": "11 σ, 7 π", "spin": 2, "S²": 2.02, "highest_filled_level_eV": -7.55, "next_configuration_eV": 0.91, "starts_tried": 11}, {"distance_Å": 0.25, "screening": 0.272, "electrons": "12 σ, 6 π", "spin": 2, "S²": 2.02, "highest_filled_level_eV": -5.73, "next_configuration_eV": 0.48, "starts_tried": 12}, {"distance_Å": 0.3, "screening": 0.222, "electrons": "12 σ, 6 π", "spin": 2, "S²": 2.03, "highest_filled_level_eV": -5.38, "next_configuration_eV": 0.53, "starts_tried": 15}, {"distance_Å": 0.35, "screening": 0.179, "electrons": "11 σ, 7 π", "spin": 4, "S²": 6.0, "highest_filled_level_eV": -4.65, "starts_tried": 14}, {"distance_Å": 0.4, "screening": 0.143, "electrons": "11 σ, 7 π", "spin": 4, "S²": 6.0, "highest_filled_level_eV": -4.09, "next_configuration_eV": 0.73, "starts_tried": 15}, {"distance_Å": 0.45, "screening": 0.114, "electrons": "11 σ, 7 π", "spin": 4, "S²": 6.0, "highest_filled_level_eV": -3.64, "spin_in_other_methods": {"ωB97M-V": 2, "CCSD(T)": 2}, "next_configuration_eV": 0.44, "starts_tried": 19}, {"distance_Å": 0.5, "screening": 0.0904, "electrons": "11 σ, 7 π", "spin": 2, "S²": 2.0, "highest_filled_level_eV": -2.62, "spin_in_other_methods": {"Hartree–Fock": 4}, "next_configuration_eV": 0.77, "starts_tried": 18}, {"distance_Å": 0.6, "screening": 0.0562, "electrons": "10 σ, 8 π", "spin": 0, "S²": 0.0, "highest_filled_level_eV": -1.09, "spin_in_other_methods": {"Hartree–Fock": 2}, "next_configuration_eV": 0.54, "starts_tried": 12}, {"distance_Å": 0.7, "screening": 0.0339, "electrons": "10 σ, 8 π", "spin": 0, "S²": 0.0, "highest_filled_level_eV": -2.04, "starts_tried": 10}, {"distance_Å": 0.8, "screening": 0.0196, "electrons": "10 σ, 8 π", "spin": 0, "S²": 0.0, "highest_filled_level_eV": -3.63, "starts_tried": 6}, {"distance_Å": 0.9, "screening": 0.0106, "electrons": "10 σ, 8 π", "spin": 0, "S²": 0.0, "highest_filled_level_eV": -5.27, "starts_tried": 5}, {"distance_Å": 1.0, "screening": 0.00492, "electrons": "10 σ, 8 π", "spin": 0, "S²": 0.0, "highest_filled_level_eV": -6.68, "starts_tried": 5}, {"distance_Å": 1.1, "screening": 0.00145, "electrons": "10 σ, 8 π", "spin": 0, "S²": 0.0, "highest_filled_level_eV": -7.82, "starts_tried": 5}, {"distance_Å": 1.2, "screening": -0.000581, "electrons": "10 σ, 8 π", "spin": 0, "S²": 0.0, "highest_filled_level_eV": -8.71, "starts_tried": 5}, {"distance_Å": 1.3, "screening": -0.00164, "electrons": "10 σ, 8 π", "spin": 0, "S²": 0.0, "highest_filled_level_eV": -9.4, "starts_tried": 5}]}, "convergence_with_the_basis": [{"distance_Å": 0.15, "r²SCAN_eV": {"double_zeta": 3227.1, "triple_zeta": 3216.5, "quadruple_zeta": 3216.3}, "triple_over_quadruple_in_%": 0.0}, {"distance_Å": 0.45, "r²SCAN_eV": {"double_zeta": 301.2, "triple_zeta": 295.1, "quadruple_zeta": 294.8}, "triple_over_quadruple_in_%": 0.1}, {"distance_Å": 0.8, "r²SCAN_eV": {"double_zeta": 29.2, "triple_zeta": 28.64, "quadruple_zeta": 28.59}, "triple_over_quadruple_in_%": 0.2}, {"distance_Å": 1.1, "r²SCAN_eV": {"double_zeta": 1.653, "triple_zeta": 1.536, "quadruple_zeta": 1.534}, "triple_over_quadruple_in_%": 0.1}], "against_VASP": {"about": "How close VASP's PAW files can come. These are other runs than those above: r²SCAN without spin and with Fermi smearing of 0.3 eV, for the pair and its atoms, so that both codes treat spin and occupations alike. The values are free energies. VASP had its PBE-made files, a cubic box of 11 Å and the stated cutoff. Its error is against PySCF with all electrons, and includes those of its frozen cores, its overlapping spheres, its cutoff and its box, and that of PySCF's basis. The box's reached 3.5% in tests with Cs, at 3 eV. VASP's error is given as a percentage only where the all-electron repulsion is over 3 eV. A null is a run that didn't converge or finish, as VASP's may not where its spheres overlap far.", "values": [{"distance_Å": 0.5, "all_electrons_eV": 209.8, "VASP_eV": {"F at 400 eV": 253.1, "F_h_GW at 900 eV": 221.4}, "error_in_%": {"F at 400 eV": 20.7, "F_h_GW at 900 eV": 5.5}}, {"distance_Å": 0.6, "all_electrons_eV": 107.8, "VASP_eV": {"F at 400 eV": 128.6, "F_h_GW at 900 eV": 110.4}, "error_in_%": {"F at 400 eV": 19.3, "F_h_GW at 900 eV": 2.5}}, {"distance_Å": 0.7, "all_electrons_eV": 55.3, "VASP_eV": {"F at 400 eV": 65.63, "F_h_GW at 900 eV": 55.82}, "error_in_%": {"F at 400 eV": 18.7, "F_h_GW at 900 eV": 0.9}}, {"distance_Å": 0.8, "all_electrons_eV": 27.48, "VASP_eV": {"F at 400 eV": 33.13, "F_h_GW at 900 eV": 27.63}, "error_in_%": {"F at 400 eV": 20.6, "F_h_GW at 900 eV": 0.5}}, {"distance_Å": 0.9, "all_electrons_eV": 12.57, "VASP_eV": {"F at 400 eV": 15.72, "F_h_GW at 900 eV": 12.66}, "error_in_%": {"F at 400 eV": 25.0, "F_h_GW at 900 eV": 0.7}}, {"distance_Å": 1.0, "all_electrons_eV": 4.591, "VASP_eV": {"F at 400 eV": 6.205, "F_h_GW at 900 eV": 4.656}, "error_in_%": {"F at 400 eV": 35.2, "F_h_GW at 900 eV": 1.4}}, {"distance_Å": 1.1, "all_electrons_eV": 0.387, "VASP_eV": {"F at 400 eV": 1.142, "F_h_GW at 900 eV": 0.433}}, {"distance_Å": 1.2, "all_electrons_eV": -1.714, "VASP_eV": {"F at 400 eV": -1.368, "F_h_GW at 900 eV": -1.683}}, {"distance_Å": 1.3, "all_electrons_eV": -2.619, "VASP_eV": {"F at 400 eV": -2.451, "F_h_GW at 900 eV": -2.6}}, {"distance_Å": 1.4, "all_electrons_eV": -2.84, "VASP_eV": {"F at 400 eV": -2.75, "F_h_GW at 900 eV": -2.825}}, {"distance_Å": 1.5, "all_electrons_eV": -2.679, "VASP_eV": {"F at 400 eV": -2.62, "F_h_GW at 900 eV": -2.665}}, {"distance_Å": 1.6, "all_electrons_eV": -2.329, "VASP_eV": {"F at 400 eV": -2.283, "F_h_GW at 900 eV": -2.316}}]}, "notes_on_the_results": {"doubts": ["At 0.45 Å a coupled-cluster amplitude is over 0.25, so one determinant describes the pair poorly, and MP2 and CCSD(T) are less sure there."]}, "run_times": ["a free atom's levels in PySCF, in r²SCAN and then Hartree–Fock, to choose its frozen core (1 atoms): 3 s on 16 vCPUs (AMD EPYC).", "all-electron runs of a free atom in PySCF: a search of its configurations in r²SCAN, and then LDA, PBE0, ωB97M-V, Hartree–Fock, MP2 and CCSD(T) (1 atoms): 5 s on 16 vCPUs (AMD EPYC).", "all-electron runs of the pair at each distance in PySCF: a search of its configurations in r²SCAN, and then LDA, PBE0, ωB97M-V, Hartree–Fock, MP2 and CCSD(T) (2 atoms): 319 s on 16 vCPUs (AMD EPYC).", "a search of the pair's configurations, in all-electron Hartree–Fock in PySCF (2 atoms): 12 s on 16 vCPUs (AMD EPYC).", "all-electron r²SCAN single points without spin in PySCF, of the pair and its atoms (2 atoms): 26 s on 16 vCPUs (AMD EPYC)."]}